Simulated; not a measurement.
{"formula": "RbAgUSe3", "space_group": "Cmcm", "property": "magnetic ordering temperature, exchange couplings and magnons", "method": {"name": "r²SCAN linear response, with a classical Monte Carlo", "program": "The DFT code and UppASD 6.0.2", "known_error": "Our tests had too few crystals with such spins to give its error."}, "notes": ["These values belong to the calculated collinear order, which may well not be the real one, and another order would have others.", "The spins are turned slightly, with all the electrons free to relax, and the energy is mapped on E = −Σ J e·e over pairs of unit vectors, so a positive J favours parallel spins.", "The response is on a k-mesh of 324 points, with 132 empty bands and a smearing of 0.1 eV.", "The Curie–Weiss temperature is much rougher than an ordering temperature, and can have the wrong sign where couplings compete.", "With the same couplings, quantum spins S would have mean-field and Curie–Weiss temperatures (S + 1)/S times as large as these classical ones.", "The remaining notes are on the crystal's structure and ground state.", "A partly filled 5f shell has several states in r²SCAN, and a calculation can end in one that is up to 0.1 eV per atom above the lowest, with another gap and another ranking of the magnetic orders.", "The ground state's moments on uranium are the spins alone, without the orbital moments that spin–orbit coupling brings. The real moments on uranium, and their order, may be quite different, or they may vanish.", "r²SCAN puts the filled 5f levels of uranium too high and the empty ones too low, so the real gap may be much wider than r²SCAN's.", "With spin–orbit coupling a gap in r²SCAN+rVV10 is usually too narrow, so it needn't be nearer the real one than the gap without.", "r²SCAN+rVV10 can choose the wrong magnetic order, or give one to a crystal that really has none."], "caution": "Some of these results are doubtful; see the notes after them.", "structure": {"cell": {"a": 4.262, "b": 14.759, "c": 10.844}, "sites": [["Rb", "4c", 0, 0.2536, 0.25], ["Ag", "4c", 0, 0.5424, 0.25], ["U", "4a", 0, 0, 0], ["Se", "4c", 0, 0.9352, 0.25], ["Se", "8f", 0, 0.3731, 0.5408]], "relaxed_in": "r²SCAN+rVV10", "starting_structure": "a measured one from the Crystallography Open Database"}, "values": {"curie_temperature_K": null}, "ground_state": {"method": "r²SCAN+rVV10", "program": "dft", "energy_above_hull_meV_per_atom": 0, "magnetic_order": "ferromagnetic", "kind_of_order_is_decided_in_this_method": false}, "notes_on_the_results": {"notes": ["Because of the f moments of U, none of the figures below is given as a value.", "In this calculation it is an insulator. That is judged on a k-mesh, between whose points so narrow a gap may close. Its spins are U 2.00 μB, with what they induce around them. Spin–orbit coupling is left out, and the functional describes the f moments of U badly, so what follows may be far from the truth.", "The chief couplings in meV, each with the first atom's number of such neighbours: U–U +7.00 (2 at 4.26 Å), −1.90 (2 at 5.42 Å), +0.56 (4 at 6.90 Å), −0.04 (4 at 9.76 Å).", "All of one atom's couplings add up to: U +12.1 meV. The model fades them out between 7 and 14 Å, and each sum is of the faded ones, though the chief couplings are given whole.", "Cooled in UppASD, the model ends in another collinear order, 1.8 meV per spin below this order. That gain is 22.5% of the cooled state's energy. In that state the U–U pairs at 5.42 Å that are parallel in this order have a mean cosine of −1.00, and the U–U pairs at 6.90 Å that are parallel in this order have a mean cosine of −1.00.", "In a classical Monte Carlo (UppASD) the cooled state orders at 20 K, against 60 K in mean field. That state isn't the collinear order that was calculated. Couplings from small turns may not hold so far from the calculated order, so they suggest only that turning some spins would lower it. In one direction its order has next to no stiffness, since its layers or chains are hardly coupled or since couplings cancel, and a lone layer or chain of such spins never quite orders. So the Monte Carlo's figure is only an estimate: the temperature at which the order spreads across the finite sample that was simulated, or across one of its layers. Whether and where the real crystal orders would depend on its anisotropy and on quantum fluctuations, which are left out. The Curie–Weiss temperature is +47 K.", "In our tests this response put near neighbours' couplings up to about 4 meV too far in favour of the order that it started from. With couplings as weak as these, that can decide whether the order is stable, and raise its temperature and its magnons' energies and speeds.", "The remaining notes are on the crystal's structure and ground state.", "The magnetic order is undecided, since the lowest states are too close to rank with confidence.", "The magnetic order is in doubt, since the runs that ranked the orders may have filled the orbitals differently."]}, "run_times": {"this_property": ["r²SCAN single point (12 atoms, 81 k-points, spin-polarised, light settings): 2.7 min on 4 vCPUs (AMD EPYC).", "r²SCAN single point with exchange couplings (12 atoms, 324 k-points, spin-polarised): 28 min on 16 vCPUs (AMD EPYC).", "UppASD, classical Heisenberg Monte Carlo temperature scan with the model's ground state (2 spins and 66 couplings per cell, supercells of some thousands of spins): 33 s on 16 vCPUs (AMD EPYC).", "Together these used 7.8 vCPU-hours."]}}